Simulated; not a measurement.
{"formula": "Ba2HfO4", "space_group": "Pbam", "property": "band gap", "method": {"name": "HSE06, without phonons or spin–orbit coupling, but for the values that name the coupling", "program": "dft"}, "notes": ["HSE06's band edges were sought on its k-mesh, at points where the ground state's bands lie at or near their edges, and where its own levels pointed to a narrower gap. So a place that symmetry doesn't fix is usually taken from those bands, and is only rough.", "The change that spin–orbit coupling makes to the gap is from HSE06 made self-consistent with it.", "Coordinates of k are in the reciprocal axes of the conventional cell."], "caution": "The crystal's structure or ground state is in some doubt; see the notes after the results.", "structure": {"cell": {"a": 6.434, "b": 10.695, "c": 3.423}, "sites": [["Ba", "4g", 0.0623, 0.3229, 0], ["Hf", "2b", 0, 0, 0.5], ["O", "4g", 0.1966, 0.0477, 0], ["O", "4h", 0.1274, 0.8236, 0.5]], "relaxed_in": "r²SCAN", "starting_structure": "a guess, made by putting other elements into a known structure and scaling its cell"}, "values": {"band_gap_eV": 4.4, "gap_type": "indirect", "valence_top_at": "near k = (0.24, 0, 0.49)", "conduction_bottom_at": "Γ", "least_direct_gap_eV": 4.46, "least_direct_gap_at": "Γ", "band_gap_with_spin_orbit_eV": 4.4, "least_direct_gap_with_spin_orbit_eV": 4.45}, "ground_state": {"method": "r²SCAN", "program": "dft", "energy_above_hull_meV_per_atom": 143, "band_gap_eV": 3.45, "band_gap_with_spin_orbit_eV": 3.45, "magnetic_order": "none"}, "notes_on_the_results": {"notes": ["The remaining notes are on the crystal's structure and ground state.", "The crystal lies 143 meV per atom above another structure of this formula, one from the Materials Project in space group I4/mmm."], "on_the_method": {"known_error": "In our tests on crystals other than halides to which it gave 4 to 6 eV, HSE06 missed 14 measured band gaps by 0.4 eV on average, nearly always too narrow, and 28 edges of absorption by as much, either way."}}, "run_times": {"this_property": ["HSE06 single point with band energies, 2 runs (14 atoms): 8 s (20 k-points, bands at 1 k-point) and 22 s (30 k-points, bands at 8 k-points) on 16 vCPUs (AMD EPYC).", "HSE06+SOC single point with band energies (14 atoms, 20 k-points, bands at 1 k-point): 70 s on 16 vCPUs (AMD EPYC).", "Together these used 27 vCPU-minutes."]}}